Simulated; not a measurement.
{"formula": "RbMnO2", "space_group": "P-1", "property": "surface energy and band edges", "of": {"face": "(1 1 0)", "termination": "Rb, with Rb at 1.20 Å beneath it as cut"}, "method": {"name": "r²SCAN+U (U = 1.7 eV on Mn) on a slab, with HSE06 for the band edges that are marked so", "program": "dft", "known_error": "Magnets with a gap are untested, and on ten faces of other crystals ionisation energies were on average 0.8 eV too low in r²SCAN and 0.4 eV off in HSE06, and up to 1.7 and 1.1 too low. No slab in those tests had a U."}, "notes": ["The slab was started in the crystal's magnetic order, and no other was tried at the face.", "The band edges are the crystal's own, and leave out the face's states in the gap.", "The moments are sizes, for each element's outermost atoms, however deep those lie. Each is within a sphere whose radius is about 0.4 of its atom's shortest bond, so a change in that bond at the face changes the value by that alone.", "The cut isn't flat, but goes round some atoms.", "The cut breaks 18.3 Rb–O (2.79 to 3.33 Å) bonds per nm², for the two new faces together.", "In the slab's middle, the orbitals that have a U started from the crystal's own filling. Near its faces they went on from a thinner slab's, which had started from that too. The free atoms were slightly shaken. The outer ions' other fillings weren't searched, and one may lie lower.", "The slab is bare and stoichiometric. A learned potential (PET-OMat) chose its cut and starting positions, from which r²SCAN+U relaxed it, with its middle held. A reconstruction may have been missed.", "The remaining notes are on the crystal's structure and ground state.", "In our tests on oxides, the gap in r²SCAN with a U missed measured ones by 0.5 eV on average, and was about as often too wide as too narrow.", "r²SCAN+U can choose the wrong magnetic order, or give one to a crystal that really has none."], "caution": "Some of these results are doubtful; see the notes after them.", "values": {"surface_energy_J_per_m2": 0.42, "ionisation_energy_eV": 2.38, "electron_affinity_eV": -0.36, "ionisation_energy_hse06_eV": 3.1, "electron_affinity_hse06_eV": -0.66, "filled_surface_states_above_valence_top_eV": 0.31, "tensile_surface_stress_averaged_over_directions_N_per_m": 0.3, "outer_atoms_move_out_from_slab_middle_A": {"Rb": -0.02}, "moment_within_spheres_of_topmost_atoms_μB": {"Mn": 3.24}, "their_moment_within_spheres_in_the_crystal_μB": {"Mn": 3.24}}, "structure": {"cell": {"a": 6.564, "b": 7.725, "c": 8.498, "alpha": 77.54, "beta": 88.49, "gamma": 78.83}, "sites": [["Rb", "2i", 0.0191, 0.457, 0.2673], ["Rb", "2i", 0.1535, 0.1113, 0.6185], ["Rb", "2i", 0.1724, 0.1291, 0.0288], ["Mn", "2i", 0.4016, 0.6729, 0.0487], ["Mn", "2i", 0.404, 0.6764, 0.3816], ["Mn", "2i", 0.4156, 0.6777, 0.7144], ["O", "2i", 0.2128, 0.763, 0.2007], ["O", "2i", 0.2277, 0.7686, 0.5365], ["O", "2i", 0.2284, 0.7772, 0.8626], ["O", "2i", 0.3888, 0.3807, 0.4464], ["O", "2i", 0.3897, 0.382, 0.1075], ["O", "2i", 0.3968, 0.3734, 0.7794]], "relaxed_in": "r²SCAN+U (U = 1.7 eV on Mn)", "starting_structure": "a calculated one from the Materials Project", "slab": {"atoms": 144, "thickness_A": 16.2, "surface_cell": {"a": 11.4, "b": 13.44, "gamma": 85.9}}}, "ground_state": {"method": "r²SCAN+U", "program": "dft", "energy_above_hull_meV_per_atom": 0, "magnetic_order": "antiferromagnetic"}, "notes_on_the_results": {"notes": ["The slab's lowest empty level lies 0.7 eV below the crystal's conduction band. It isn't counted as a state of the face, since it is bound by under 0.7 eV, if at all, and so probably spreads into the vacuum.", "In HSE06 the crystal and the slab may have their open shells in different states, so its band edges are less sure.", "Another cut of this face gives 0.4 J/m²."]}, "run_times": {"this_property": ["The learned potential PET-OMat, first guess at the structure, which DFT may not use (48 atoms): 19 s on 4 vCPUs (AMD EPYC).", "The learned potential PET-OMat, screening and relaxations of candidate slabs, 4 runs: from 3.2 min (at most 96 atoms, 1 face) to 13 min (at most 200 atoms, 7 faces) on 16 vCPUs (AMD EPYC), summing to 27 min.", "r²SCAN+U relaxation in a fixed cell, 11 runs (spin-polarised): from 63 s (48 atoms, 16 k-points, 5 steps) to 8.3 min (144 atoms, 4 k-points, cell with vacuum, 6 steps) on 16 vCPUs (AMD EPYC), summing to 39 min.", "r²SCAN+U single point, 15 runs (spin-polarised): from 18 s (48 atoms, 20 k-points) to 3.9 min (144 atoms, 6 k-points, cell with vacuum) on 16 vCPUs, summing to 25 min.", "r²SCAN+U single point with band energies, 5 runs (spin-polarised): from 13 s (48 atoms, 12 k-points, bands at 1 k-point) to 12 min (144 atoms, 6 k-points, bands at 17 k-points, cell with vacuum) on 16 vCPUs (AMD EPYC), summing to 42 min.", "HSE06 single point with band energies (48 atoms, 12 k-points, bands at 6 k-points, spin-polarised): 1.8 min on 32 vCPUs (AMD EPYC).", "HSE06 single point, 4 runs (96 atoms, spin-polarised, cell with vacuum): from 43 min (2 k-points) to 6.0 h (4 k-points) on 32 vCPUs, summing to 9.1 h.", "Together these used 327 vCPU-hours.", "These runs were for 4 cuts of its faces together."]}}